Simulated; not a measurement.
{"formula": "PbCl2", "space_group": "Pnma", "property": "relaxed structure and ground state", "method": {"name": "r²SCAN", "program": "VASP 6.6.1", "in_general": "The crystal is relaxed with density functional theory in VASP, a plane-wave PAW code, using r²SCAN, a meta-GGA functional, with spin. DFT starts from a learned potential's guess (PET-MAD or PET-OMat) where that lies near the starting structure, and from the starting structure too where the guess goes far. A few collinear magnetic orders are tried wherever a moment survives, and the relaxation keeps the starting symmetry unless such an order lowers it. All this is at 0 K, for perfectly ordered crystals, without zero-point energy, spin–orbit coupling, a Hubbard U or long-range dispersion forces. VASP gives the energies, forces and stresses, and our own optimiser moves the atoms and the cell, with the stress corrected for the finite cutoff.", "caveats": ["Spin–orbit coupling, which is left out, may narrow this gap. In our tests on 186 insulators with lead, pooled over methods from PBE and r²SCAN to hybrids and G₀W₀, it took 0.3 eV off the gap in the median, and up to 1.4."]}, "structure": {"cell": {"a": 7.671, "b": 4.552, "c": 9.179}, "sites": [["Pb", "4c", 0.2368, 0.25, 0.0898], ["Cl", "4c", 0.0166, 0.25, 0.8422], ["Cl", "4c", 0.1419, 0.25, 0.4217]], "relaxed_in": "r²SCAN", "starting_structure": "a measured one from the Crystallography Open Database", "before_relaxation": {"space_group": "Pnma", "cell": {"a": 7.608, "b": 4.525, "c": 9.03}, "sites": [["Pb", "4c", 0.2383, 0.25, 0.0956], ["Cl", "4c", 0.0232, 0.25, 0.837], ["Cl", "4c", 0.139, 0.25, 0.4258]]}}, "values": {"volume_Å3_per_atom": 26.71, "density_g_per_cm3": 5.76, "formation_energy_eV_per_atom": -1.391, "cohesive_energy_eV_per_atom": 3.18, "band_gap_eV": 4.31, "least_direct_gap_eV": 4.43, "magnetic_order": "none"}, "measured": ["Measured at an unlisted temperature: a = 7.608 Å, b = 4.525 Å and c = 9.030 Å (Wyckoff, Crystal Structures, volume 1, 1963; COD 9009195). The relaxed volume is 3.1% larger. In the measured cell, the relaxed fractional coordinates put every atom within 0.07 Å of its measured place."], "notes_on_the_results": {"notes": ["Relaxed PbCl₂: space group Pnma, 12 atoms in the primitive cell, 26.71 Å³ per atom, 5.76 g/cm³", "Neighbours: Pb has 7 Cl at 2.83 to 3.13 Å [2 more Cl at 3.76 Å]. Cl1 has 3 Pb (1 at 2.83 and 2 at 3.06 Å). Cl2 has 4 Pb (2 at 2.90, 1 at 3.11 and 1 at 3.13 Å).", "Formation energy: −1.391 eV per atom, from fcc Pb (space group Fm-3m) and Cl₂ molecules.", "Cohesive energy: 3.18 eV per atom, from free atoms. The elements' own are Pb 2.81, Cl 1.28. These all leave out spin–orbit coupling, which usually lowers a free atom's energy more than a bound one's, and so would probably lower the crystal's cohesive energy by up to about 0.50 eV per atom.", "Magnetism: no moments survive from a start with parallel spins.", "Band gap (r²SCAN): 4.31 eV, indirect, from a point near k = (0, 0.5, 0.17) to a point near k = (0.38, 0, 0.39). The least direct gap is 4.43 eV, at a point near k = (0.41, 0, 0.39). Spin–orbit coupling, which is left out, may narrow this gap. In our tests on 186 insulators with lead, pooled over methods from PBE and r²SCAN to hybrids and G₀W₀, it took 0.3 eV off the gap in the median, and up to 1.4. Here k is in the reciprocal axes of the conventional cell."]}, "run_times": {"this_calculation": ["VASP, r²SCAN single point (12 atoms, 16 k-points, spin-polarised, light settings): 2.4 min on 4 vCPUs (AMD EPYC).", "The learned potential PET-OMat, finite-difference Hessian to precondition DFT's relaxation, 2 runs (12 atoms): 8 to 9 s each on 4 vCPUs (AMD EPYC).", "VASP, r²SCAN relaxation (12 atoms, 16 k-points, 3 steps): 6.2 min on 4 vCPUs (AMD EPYC).", "VASP, r²SCAN relaxation (12 atoms, 60 k-points, 3 steps): 3.1 min on 16 vCPUs (Intel Xeon).", "VASP, r²SCAN single point with band energies (12 atoms, 45 k-points, bands at 197 k-points): 6.1 min on 16 vCPUs (Intel Xeon).", "Together these used 3.0 vCPU-hours."]}}